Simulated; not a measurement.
{"title": "Infrared bands before and after a step. Dissociative adsorption, on bare monoclinic ZrO₂(-111): MoO₂Cl₂ dissociates at its bond to Cl", "sort": "dissociative adsorption", "process": "Steps of this sort occur in chemical vapour and atomic layer deposition. These molecules and this surface are one of many combinations that were calculated for comparison, and need not be a working process.", "equation": "MoO₂Cl₂ → MoO₂Cl* + Cl*", "notation": "A star marks what is bound to the surface.", "surface": "bare monoclinic ZrO₂(-111)", "molecules": ["MoO₂Cl₂, dichlorodioxomolybdenum"], "series": [{"series": "on several surfaces: MoO₂Cl₂ dissociates at its bond to Cl", "what_changes": "the surface", "here": "bare monoclinic ZrO₂(-111)"}, {"series": "on bare monoclinic ZrO₂(-111): MoO₂Cl₂ loses one Cl after another, the first as it arrives from the gas", "what_changes": "the number of ligands already lost", "here": 0}], "method": {"structures": "The slab was cut from the bulk crystal, with 3 trilayers, of which the lowest is held. Its back is bare and relaxed. The cell has r²SCAN+rVV10's own lattice constants. A learned potential (or in a few steps a rule) proposed the step's product, and r²SCAN+rVV10 in our DFT code relaxed it and the surface before the step. Lower forms may exist. The periodic cell is 11.97 by 12.18 Å at 114°, with about 10 Å of vacuum along z. For this record each method relaxed all but the 36 held atoms again, in that same cell, by our quasi-Newton optimiser on VASP's forces, to 0.015 eV/Å unless a doubt says otherwise.", "dft": "Plane-wave PAW DFT in VASP 6.6.1, with a cutoff of 520 eV, the Γ point alone, Gaussian smearing of 0.01 eV, a dipole correction, and no spin unless a note says so. A value is r²SCAN+rVV10's unless it names another method.", "vibrations": "Each method's force constants are from central differences of its forces, at ±0.03 Å, or ±0.015 Å for an H on C, N, O, F or another H. Only the atoms whose positions are listed move: the added and the reacting groups, some other groups whose bond to H the step stretches, shortens or turns, and some of the atoms that hold them. The others are held in place, and atoms that a translation of the slab relates share their constants.", "bands": "A band gathers nearby modes with one assignment, and gives their summed intensity and their mean wavenumber, weighted by the intensities of r²SCAN+rVV10's modes. Another method's modes, and those with every moving H replaced by D, are matched by overlap, and left out where that is poor. Modes under 300 cm⁻¹ aren't given, nor the slab's own, nor most that are dark because like groups move out of phase. A band's coupling is the kinetic energy that the held neighbours would have as free masses, as a share of its own. It's stated from 4%, where the band is less sure, and the band is left out from 8%, or from 30% for a ligand's own motion. Some that are given still lie among the slab's own phonons, and would mix with them.", "assignments": "Our code makes the assignments, by each bond's share of the potential energy and the bends' kinetic energies. Shares are rough for bends, and for bonds in a ring or a bridge, so a name with a share under half is unsure too. “On” lists a group's bonded neighbours, and a dash says nothing of a bond's order. Symmetric and antisymmetric compare a bridge's bonds to like atoms, and otherwise the like bonds of the atom that is named first. A skeletal bend changes the directions of the named atom's bonds to heavy atoms. Its share is scaled down above 1100 cm⁻¹, where such motion is mostly recoil. A force constant is the Cartesian one between the bond's two atoms, along the bond, and not a valence one.", "intensities": "An intensity is the usual double-harmonic one, per mole of cells, for only the named directions of the field. The normal one is from the slope of the whole cell's dipole, so it includes the slab's screening, and is that for a field in the vacuum. The in-plane one sums both directions, from PBEsol's Born charges by perturbation theory, with no dipole correction. These are rough on so few k-points, and what their sum misses zero by is taken off the slab's own heavy atoms. "}, "known_errors": ["Against 27 measured bands of groups on oxides and nitrides, mostly as powders or films, r²SCAN+rVV10's wavenumbers (with anharmonicity for stretches of H, and otherwise harmonic) are a median 1.5% off, or 27 cm⁻¹, with 11 too high. 25 are within 6%, and the worst is 9% off. Of 24 differences of 20 cm⁻¹ or more between like bands, 19 have the right sign, and their median error is 60%. 2 more measured bands couldn't be matched with a calculated one. 1 hadn't finished, and couldn't turn the verdict. That missed our marks, which were a median of 2.5%, nine in ten within 6%, four signs in five, and differences to 50%.", "Intensities weren't checked on surfaces. In 21 measured bands of 8 small gases, r²SCAN+rVV10's are a median 18% off, and lie between 0.7 and 1.6 times the measured ones, which are themselves unsure by 10 to 20%.", "On 10 structures, letting one more shell of atoms move moved the bands above 1200 cm⁻¹ by a median of under 0.1% (at most 0.9%), and moved or split the lower ones by a median 0.7% (at most 7.4%). The former's intensities of over 10 km/mol changed by a median of under 1% (at most 87%).", "On 10 structures, a cutoff of 800 eV with finer grids (or on a metal a finer k-mesh and semicore shells) moved the bands above 1200 cm⁻¹ by a median 0.4% (at most 0.9%), and moved or split the lower ones by a median 0.2% (at most 2.1%). The former's intensities of over 10 km/mol changed by a median 3% (at most 25%).", "Wavenumbers are unscaled, and are for this one structure at rest, with its periodic images moving in phase. Overtones, Fermi resonances, line widths, temperature, other conformers and sites, and coupling to groups that are held are all left out."], "after_the_step": {"moving_atoms": "MoZr₅O₄Cl₂", "modes_given": "5 of 36", "bands": [{"assignment": "Mo–O stretch of O on Mo and Zr", "at": "O111", "modes": 1, "harmonic_per_cm": {"r²SCAN+rVV10": 926, "rev-vdW-DF2": 899, "PBEsol": 910}, "normal_intensity_km_per_mol": {"r²SCAN+rVV10": 11, "rev-vdW-DF2": 9.0, "PBEsol": 9.3}, "in_plane_intensity_km_per_mol": {"PBEsol": 300}, "bond_Å": {"r²SCAN+rVV10": 1.723, "rev-vdW-DF2": 1.733, "PBEsol": 1.727}, "force_constant_eV_per_Å2": 40.7}, {"assignment": "Mo–O stretch of O on Mo and Zr", "at": "O110", "modes": 1, "harmonic_per_cm": {"r²SCAN+rVV10": 845, "rev-vdW-DF2": 820, "PBEsol": 827}, "normal_intensity_km_per_mol": {"r²SCAN+rVV10": 21, "rev-vdW-DF2": 19, "PBEsol": 19}, "in_plane_intensity_km_per_mol": {"PBEsol": 460}, "bond_Å": {"r²SCAN+rVV10": 1.758, "rev-vdW-DF2": 1.769, "PBEsol": 1.764}, "force_constant_eV_per_Å2": 33.2}, {"assignment": "Mo–O stretch of O on Mo and two Zr", "at": "O107", "modes": 1, "harmonic_per_cm": {"r²SCAN+rVV10": 725, "rev-vdW-DF2": 704, "PBEsol": 712}, "normal_intensity_km_per_mol": {"r²SCAN+rVV10": 43, "rev-vdW-DF2": 38, "PBEsol": 37}, "in_plane_intensity_km_per_mol": {"PBEsol": 530}, "bond_Å": {"r²SCAN+rVV10": 1.838, "rev-vdW-DF2": 1.848, "PBEsol": 1.84}, "force_constant_eV_per_Å2": 22.2}, {"assignment": "Mo–Cl stretch of Cl on Mo", "at": "Cl113", "share_percent": 70, "modes": 1, "harmonic_per_cm": {"r²SCAN+rVV10": 411, "rev-vdW-DF2": 399, "PBEsol": 407}, "normal_intensity_km_per_mol": {"r²SCAN+rVV10": 30, "rev-vdW-DF2": 23, "PBEsol": 36}, "in_plane_intensity_km_per_mol": {"PBEsol": 2.3}, "bond_Å": {"r²SCAN+rVV10": 2.255, "rev-vdW-DF2": 2.261, "PBEsol": 2.251}, "force_constant_eV_per_Å2": 14.6}], "strongest_left_out_for_their_coupling": ["antisymmetric Zr–O stretch of O on Mo and three Zr", "Mo–O stretch of O on Mo and three Zr", "skeletal bend at Zr on seven O", "Zr–O stretch of O on Mo and Zr", "skeletal bend at Mo on Cl and four O", "Zr–O stretch of O on Mo and two Zr"], "agreement": "rev-vdW-DF2's wavenumbers lie a mean 3.0% below r²SCAN+rVV10's, and it agrees on the order of 3 of 3 pairs of bands 20 to 200 cm⁻¹ apart. PBEsol's wavenumbers lie a mean 1.7% below r²SCAN+rVV10's, and it agrees on the order of 3 of 3 pairs of bands 20 to 200 cm⁻¹ apart.", "positions_Å": "Zr83 2.27 9.22 11.89; O86 0.89 7.68 12.39; Zr88 2.08 5.78 12.24; Zr90 -3.60 9.52 12.22; Zr93 -1.19 6.98 12.44; Zr97 -0.66 10.99 12.64; O107 1.07 9.74 13.79; Mo109 1.03 8.08 14.58; O110 2.27 6.87 14.28; O111 -0.51 7.33 14.63; Cl112 -3.04 10.76 14.43; Cl113 1.43 8.69 16.72"}, "notes": ["No bands were calculated before the step, where the reacting site has only bare atoms."], "run_times": ["r²SCAN+rVV10 relaxation in VASP, after a rough warm-up in PBEsol (113 atoms): 1,590 s on 32 vCPUs (AMD EPYC).", "r²SCAN+rVV10 force constants and dipole derivatives by finite differences in VASP, after a rough warm-up in PBEsol, 3 runs (113 atoms): 9,998 to 12,656 s each on 32 vCPUs (AMD EPYC).", "rev-vdW-DF2 relaxation in VASP, after a rough warm-up in PBEsol (113 atoms): 2,957 s on 16 vCPUs (AMD EPYC).", "rev-vdW-DF2 force constants and dipole derivatives by finite differences in VASP, after a rough warm-up in PBEsol, 2 runs (113 atoms): 7,008 to 19,241 s each on 16 vCPUs (AMD EPYC).", "PBEsol relaxation in VASP, after a rough warm-up in PBEsol (113 atoms): 2,181 s on 16 vCPUs (AMD EPYC).", "PBEsol force constants and dipole derivatives by finite differences in VASP, after a rough warm-up in PBEsol, 2 runs (113 atoms): 5,868 to 12,950 s each on 16 vCPUs (AMD EPYC).", "PBEsol Born charges by perturbation theory in VASP, after a rough warm-up in PBEsol (113 atoms): 8,376 s on 16 vCPUs (AMD EPYC)."]}